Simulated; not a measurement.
{"formula": "Sc2OsRh", "space_group": "Fm-3m", "property": "Bader charges", "method": {"name": "r²SCAN, with Bader's analysis of the density", "program": "our DFT code", "known_error": "In our tests on over 100 crystals, our DFT code's and VASP's mean charges of an element differed by 0.01 e in the median, and by about 0.3 e at most, in perchlorates, where our DFT code's match a calculation with all the electrons."}, "notes": ["A Bader charge is not an oxidation state: in a salt it's usually smaller, and in an alloy it also counts how the atoms share the space.", "Our own script averages the atoms' charges, and gives any maximum of the density on a bond between two like atoms of a non-metal or metalloid to those atoms.", "Electrons between the atoms, as in an electride, count as an atom's unless the density has a maximum there.", "The values leave out spin–orbit coupling."], "caution": "The crystal's structure or ground state is in some doubt; see the notes after the results.", "structure": {"cell": {"a": 6.408}, "sites": [["Sc", "8c", 0.25, 0.25, 0.25], ["Os", "4a", 0, 0, 0], ["Rh", "4b", 0.5, 0.5, 0.5]], "relaxed_in": "r²SCAN", "starting_structure": "a calculated one from the Materials Project"}, "values": {"mean_charges_e": {"Sc": 1.55, "Os": -1.78, "Rh": -1.32}, "mean_basin_volumes_Å3": {"Sc": 9.8, "Os": 24.9, "Rh": 21.4}}, "ground_state": {"method": "r²SCAN", "program": "our DFT code", "energy_above_hull_meV_per_atom": 22, "magnetic_order": "none"}, "notes_on_the_results": {"notes": ["The remaining notes are on the crystal's structure and ground state.", "Another structure of this formula, one from Alexandria in space group P4/mmm, lies 13 meV per atom below the crystal."]}, "run_times": {"this_property": ["Our DFT code, r²SCAN single point with Bader charges (4 atoms, 15×15×15 k-mesh): 5 s on 4 vCPUs (AMD EPYC)."]}}